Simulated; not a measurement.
{"formula": "LiH2PO4", "space_group": "Pna2_1", "property": "dielectric response", "method": {"name": "r²SCAN perturbation theory, at 0 K", "program": "dft"}, "notes": ["Any group that turns in the real crystal, and would add to the static permittivity, is held here in one orientation.", "The indices and the reflectance, at normal incidence, hold well below the gap and above the vibrations, and the polarisability is by Clausius and Mossotti's relation. A single permittivity is a mean over directions, and the single index and the reflectance follow from the mean electronic permittivity. The principal indices are listed lowest first, and the birefringence is their spread.", "Tensors have x along a and y in the plane of a and b, and a Born tensor is that of the atom at its site's listed position, with a row for each direction of the field. An element's sites are numbered in the structure's order.", "The listed frequencies are harmonic, at Γ and transverse, with each degenerate set given once. Stability away from Γ wasn't calculated.", "The static permittivity is for a cell that keeps its shape, so it leaves out any part from a piezoelectric strain.", "The remaining notes are on the crystal's structure and ground state.", "The gap in r²SCAN is typically 20 to 30% too narrow, by our tests."], "caution": "Some of these results are doubtful; see the notes after them.", "values": {"static_permittivity": 4.72, "electronic_permittivity": 2.24, "ionic_permittivity": 2.48, "refractive_index": 1.5, "principal_refractive_indices": [1.485, 1.5, 1.502], "birefringence": 0.017, "reflectance_below_the_gap": 0.039, "electronic_polarisability_Å3_per_formula_unit": 5.68, "static_permittivity_tensor": [[4.35, 0, 0], [0, 4.24, 0], [0, 0, 5.57]], "electronic_permittivity_tensor": [[2.21, 0, 0], [0, 2.26, 0], [0, 0, 2.25]], "born_charges_e": [{"site": "Li", "mean": 1.07, "tensor": [[1.01, 0.08, -0.03], [-0.05, 1.13, 0.05], [-0.02, 0, 1.07]]}, {"site": "H1", "mean": 0.69, "tensor": [[0.64, -0.5, 0.16], [-0.39, 1.02, -0.17], [0.1, -0.12, 0.4]]}, {"site": "H2", "mean": 0.87, "tensor": [[0.67, 0.26, 0.61], [0.25, 0.46, 0.43], [0.62, 0.43, 1.47]]}, {"site": "P", "mean": 3.12, "tensor": [[3.24, -0.08, 0.25], [0.19, 3.06, -0.04], [-0.08, -0.24, 3.04]]}, {"site": "O1", "mean": -1.51, "tensor": [[-1.31, -0.51, 0.21], [-0.53, -1.7, 0.13], [0.34, 0.26, -1.53]]}, {"site": "O2", "mean": -1.33, "tensor": [[-1.8, -0.04, -0.39], [0.07, -1.26, -0.03], [-0.39, -0.06, -0.93]]}, {"site": "O3", "mean": -1.5, "tensor": [[-1.21, 0.36, -0.62], [0.16, -1.42, 0.1], [-0.53, 0.16, -1.87]]}, {"site": "O4", "mean": -1.39, "tensor": [[-1.25, -0.06, -0.14], [-0.08, -1.3, -0.41], [-0.06, -0.44, -1.63]]}], "infrared_active_frequencies_cm-1": [93, 102, 115, 118, 120, 125, 136, 137, 158, 160, 173, 199, 235, 236, 273, 325, 336, 368, 376, 380, 399, 401, 409, 419, 423, 423, 438, 441, 462, 479, 494, 521, 521, 545, 556, 559, 565, 566, 567, 788, 797, 802, 857, 868, 881, 887, 889, 925, 933, 944, 953, 1065, 1090, 1122, 1165, 1182, 1192, 1250, 1251, 1266, 1273, 1305, 1348, 2693, 2746, 2796, 3208, 3212, 3252], "permittivity_that_each_adds": [0.26, 0.0, 0.0, 0.0, 0.05, 0.03, 0.01, 0.0, 0.12, 0.12, 0.01, 0.05, 0.0, 0.04, 0.18, 0.0, 0.01, 0.0, 0.05, 0.0, 0.09, 0.0, 0.0, 0.06, 0.08, 0.02, 0.0, 0.19, 0.0, 0.07, 0.18, 0.16, 0.0, 0.0, 0.01, 0.04, 0.0, 0.0, 0.0, 0.01, 0.0, 0.0, 0.0, 0.05, 0.01, 0.0, 0.04, 0.01, 0.0, 0.06, 0.02, 0.09, 0.01, 0.01, 0.03, 0.02, 0.02, 0.0, 0.02, 0.0, 0.01, 0.04, 0.0, 0.07, 0.02, 0.02, 0.0, 0.02, 0.02], "other_optical_frequencies_cm-1": [78, 120, 147, 157, 225, 256, 347, 382, 397, 427, 496, 518, 563, 574, 786, 885, 916, 972, 1064, 1185, 1256, 1272, 2696, 3250], "highest_polar_longitudinal_frequency_cm-1": 3289}, "structure": {"cell": {"a": 6.249, "b": 7.606, "c": 6.862}, "sites": [["Li", "4a", 0.0128, 0.2299, 0], ["H", "4a", -0.0217, 0.1055, 0.5627], ["H", "4a", 0.0452, 0.6415, 0.8859], ["P", "4a", 0.2022, 0.571, 0.1732], ["O", "4a", 0.0667, 0.4087, 0.1936], ["O", "4a", 0.0695, 0.004, 0.5994], ["O", "4a", 0.1154, 0.6951, 0.0057], ["O", "4a", 0.2293, 0.6854, 0.3495]], "relaxed_in": "r²SCAN", "starting_structure": "a measured one from the Crystallography Open Database"}, "ground_state": {"method": "r²SCAN", "program": "dft", "energy_above_hull_meV_per_atom": 0, "magnetic_order": "none"}, "notes_on_the_results": {"notes": ["Of the 2.48 that the ions add to the mean permittivity, 0.26 comes from the vibration at 93 cm⁻¹ (kinetic energy 81% O and 14% P). The polar vibrations' mean frequency, weighted by what each adds and taken over inverse squares, is 209 cm⁻¹.", "The lowest optical vibration's kinetic energy is 70% O and 28% P, and the highest one's 94% H.", "A proton lies in a short hydrogen bond, which harmonic vibrations describe poorly."], "on_the_method": {"known_error": "In our tests against measurements, in r²SCAN, electronic permittivities of main-group and closed-shell compounds were typically 4% too high (65 crystals), and static ones under 20 were 4% off (85, mostly measured at room temperature), but no tested crystal was molecular or hydrogen-bonded."}}, "run_times": {"this_property": ["r²SCAN DFPT Γ-point phonons, permittivity and Born charges with their ground state (32 atoms, 36 k-points, further k-points of its own for the field's response): 71 s on 16 vCPUs (AMD EPYC)."]}}